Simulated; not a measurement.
{"formula": "Hf2Ti3P2", "space_group": "C2/m", "property": "magnetic ground state among collinear orders", "method": {"name": "r²SCAN", "program": "dft", "known_error": "On metals with no moment on V to Ni or in an f shell in our tests, it told rightly whether a magnet has a net moment or is an antiferromagnet in 4 of 7, gave moments to 7 of 18 that have no magnetic order, and made weak magnets' moments several times too large. Its competing phases and elements may have used any of our builds. Put on one zero, their energies agreed within 0.13 meV per atom in nine of ten, but about one magnetic run in fifty ended in another state."}, "notes": ["The moments are spins alone, and a site's is that within a sphere whose radius is about 0.4 of its atom's shortest bond.", "A label such as Ti1 counts that element's sites, in the structure's order.", "The values with spin–orbit coupling rest on a further run, with no atom moved and the spins started along c. All the others leave it out."], "caution": "Some of these results are doubtful; see the notes after them.", "values": {"magnetic_order": "antiferromagnetic", "kind_of_order_is_decided_in_this_method": false, "net_moment_μB_per_formula_unit": 0.0, "site_moments_μB": {"Ti1": [0.39, -0.39], "Ti2": [0.14, -0.14]}, "with_spin_orbit": {"sizes_of_spin_moments_μB": {"Ti": {"from": 0.13, "to": 0.38}}}, "without_it_on_the_same_k_points": {"sizes_of_spin_moments_μB": {"Ti": {"from": 0.13, "to": 0.38}}}, "list_of_orders": [{"order": "the ground state's order (spins opposed in all of the Ti1–Ti1 pairs at 3.55 Å and half at 7.09 Å)", "energy_meV_per_magnetic_atom": -3.7}, {"order": "parallel spins", "energy_meV_per_magnetic_atom": 0}, {"order": "spins opposed in all of the Ti2–Ti2 pairs at 2.89 Å, none of the Ti1–Ti1 pairs at 3.55 Å and none at 7.09 Å", "energy_meV_per_magnetic_atom": 1.5}]}, "structure": {"cell": {"a": 9.885, "b": 3.546, "c": 7.093, "beta": 111.55}, "sites": [["Hf", "4i", 0.3586, 0, 0.1985], ["Ti", "2a", 0, 0, 0], ["Ti", "4i", 0.1259, 0, 0.4464], ["P", "4i", 0.3399, 0, 0.7849]], "relaxed_in": "r²SCAN", "starting_structure": "a calculated one from the Alexandria database"}, "ground_state": {"method": "r²SCAN", "program": "dft", "energy_above_hull_meV_per_atom": 67}, "notes_on_the_results": {"notes": ["By their coarse meshes of k-points, the list's energies can be several meV off.", "The magnetic order is undecided, since the lowest states are too close to rank with confidence. One of them has a net moment of 0.7 μB per formula unit, and the values are for another. Spins are opposed in all of the Ti1–Ti1 pairs at 3.55 Å. The spins form alternating (1 1 −1) layers, 3.1 Å apart. DFT often gives a metal weak moments that the real one lacks, so this one's may not be real.", "This is the lowest state found from eight collinear starts. The list's distances and energies, per magnetic atom, are from rougher runs with fewer k-points, on the structure relaxed from parallel spins. With the full k-points, and relaxed only where that promised a gain, this state lies 2.4 meV per magnetic atom below parallel spins. Relaxing this order promised next to no gain, so its structure is the one to which the parallel start relaxed. The list leaves out further states, from +4.7 up. The atoms that count as magnetic here are 1/3 of the Ti."]}}